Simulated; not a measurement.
{"material": "amorphous SiO₂/largely crystalline HfO₂ with an oxide layer of 75% In and 25% Ca", "family": "dipole layers between amorphous silica and largely crystalline hafnia", "design": {"dopant": "Ca", "codopant": "In", "share": 75}, "added_cations_1e14_per_cm2": {"Ca": 1.81, "In": 5.44}, "method": "Learned potentials made this structure. NEP89 quenched the two films, and PET-MAD relaxed them, and then, with every mass set to 25 u, melted the middle of the stack at 5000 K, held it at 3200 K for 4.5 ps, cooled it to 1400 K in 9 ps and then to 100 K, and relaxed it. r²SCAN at 500 eV (PAW, Γ point, dipole correction) then relaxed it for up to 12 steps, towards 0.12 eV/Å. Atoms tagged 0 stayed where the potentials put them, and those tagged 2 moved as one body. The undoped stacks' and crystalline oxides' values were calculated beforehand in the DFT code, with the same PAW files. A threshold shift is the vacuum step of a blank, which is the same stack with a layer of HfO₂, less this stack's.", "check_against_measurements": "This method missed its check: for six elements, differences between mean shifts were 0.32 V off, where 0.25 was allowed and predicting no change gives 0.44. That supports a large change's direction, and not its size. The other quantities are unchecked. No measured shift was compared for Ca. No measured shift was compared for In.", "limits": "There is no silicon channel, gate metal or fixed charge, and the layer was put at the interface by hand. The potentials have no explicit long-range electrostatics. PET-MAD's energies favour large dipoles more than r²SCAN's do, so it probably exaggerates differences between layers. The slab's free faces can set its gap. The melt's height is fixed by an assumed volume for each oxide, which the added thickness mostly repeats.", "note": "This is one small glass. Its step scatters from glass to glass by 0.6 to 1.2 V, depending on the layer, so only the mean of many is a prediction. A state's shares are as the DFT code divides it among the atoms, and another division would give other shares.", "zero_of_the_shifts": "The blank only adds HfO₂ to HfO₂, which should shift nothing, yet its vacuum step lies 0.26 ± 0.05 V from that of the stack with no layer, for an unknown cause. So the zero of these shifts is unsure by about that much, and those from the blank were mostly more negative than the measured ones.", "threshold_shift_of_all_cells_V": {"mean": -0.485, "standard_error": 0.079, "cells": 127, "mean_from_the_stack_with_no_layer": -0.219}, "r2SCAN": {"vacuum_step_hafnia_less_silica_eV": -0.897, "slab_gap_eV": 3.053, "highest_filled_state_shares": {"Si": 0.0, "O": 0.95, "Hf": 0.01, "Ca": 0.0, "In": 0.04}, "lowest_empty_state_shares": {"Si": 0.03, "O": 0.58, "Hf": 0.05, "Ca": 0.01, "In": 0.32}, "threshold_shift_V": -0.944, "largest_force_left_eV_per_angstrom": 0.103, "dopants": {"Ca": {"effective_coordination_number": 3.84, "oxygen_bond_angstrom": 2.303, "share_of_its_oxygens_on_Si": 0.43, "share_of_its_oxygens_on_Hf": 0.43}, "In": {"effective_coordination_number": 4.42, "oxygen_bond_angstrom": 2.112, "share_of_its_oxygens_on_Si": 0.41, "share_of_its_oxygens_on_Hf": 0.59}}, "Si_O_Si_bridges": 42, "oxygens_on_one_Si": 12, "O_O_bonds": 0}, "structure_from_the_learned_potentials": {"cell_angstrom": [10.5, 10.5, 29.0], "elements": "Si O O O O Si Si O O O Si O Si O O Si Si O Si Si O O O O O O O Si O O Si O O O O O O O Si O Si Si O O Si O Si O O O O Si O O O O Si O O O Si O O Si O O Si O O Si Si Si O O O O Hf O O Hf Hf O O O O O Hf O O O O O Hf O O O Hf O O O O O O Hf O O Hf Hf Hf O O O O O Hf O O Hf Hf Hf O O Hf O O Hf O O O O Hf Hf O O Hf O Hf O Hf Hf O Hf Hf O Ca O O O In O O O O In In O O In O Ca In In O", "tags": "1111101001001000110101010100110100111100100110101001001000011110010110111121112112111211121211222122111121221212211111122222212121221122221222221111111111111111111", "positions_angstrom": [[5.21, 1.459, 16.711], [6.576, 7.571, 12.045], [1.903, 6.224, 12.359], [8.594, 0.757, 13.698], [0.447, 10.205, 16.307], [1.683, 9.349, 5.948], [9.11, 7.002, 9.563], [3.358, 4.165, 8.544], [4.925, 0.256, 5.706], [9.242, 6.281, 10.991], [9.61, 0.079, 6.133], [5.833, 0.377, 8.173], [3.158, 1.903, 11.472], [0.012, 7.313, 8.825], [5.95, 8.423, 5.376], [5.747, 9.278, 8.442], [8.687, 2.663, 9.925], [1.935, 2.973, 11.639], [7.364, 8.308, 6.22], [8.734, 0.533, 12.107], [2.105, 6.207, 7.792], [10.292, 2.844, 9.974], [8.967, 1.576, 5.954], [3.838, 1.279, 15.881], [4.511, 8.769, 7.497], [5.797, 9.015, 10.027], [7.072, 8.589, 7.804], [4.584, 9.181, 5.903], [10.287, 0.216, 11.864], [2.498, 0.462, 11.858], [1.116, 0.447, 8.253], [4.304, 2.252, 12.542], [8.209, 4.13, 6.645], [3.106, 8.949, 5.225], [5.091, 4.18, 14.859], [4.275, 5.034, 11.988], [8.219, 1.617, 11.051], [7.648, 9.842, 11.902], [8.014, 2.541, 6.877], [8.266, 6.064, 8.545], [5.387, 7.968, 13.147], [0.682, 6.831, 7.42], [0.907, 7.991, 6.342], [1.27, 8.712, 12.207], [7.091, 8.667, 10.962], [1.533, 2.036, 8.238], [1.217, 10.113, 11.375], [8.243, 2.182, 8.448], [1.377, 4.922, 9.971], [2.145, 10.183, 7.26], [6.48, 2.259, 6.469], [1.191, 7.413, 13.242], [10.131, 0.107, 7.69], [10.202, 5.732, 6.764], [5.44, 0.178, 17.818], [7.892, 6.78, 6.051], [8.597, 5.654, 6.995], [3.987, 2.076, 7.278], [8.492, 9.428, 5.813], [8.02, 4.046, 10.498], [0.758, 3.771, 10.923], [3.428, 6.527, 10.077], [7.905, 4.97, 13.011], [5.31, 1.259, 6.91], [0.48, 10.253, 5.254], [3.578, 1.935, 9.895], [3.064, 2.584, 8.476], [1.21, 10.24, 9.738], [4.013, 7.69, 12.355], [2.675, 5.5, 9.111], [3.402, 6.347, 11.71], [8.798, 4.895, 11.664], [1.966, 5.46, 18.37], [8.946, 0.179, 18.198], [1.994, 9.372, 21.961], [7.235, 5.185, 16.349], [5.444, 6.018, 16.176], [7.709, 9.106, 15.695], [8.993, 9.372, 21.96], [0.212, 9.547, 18.264], [1.98, 6.938, 19.74], [3.745, 9.046, 23.774], [5.477, 5.219, 18.232], [6.46, 1.565, 15.747], [0.278, 0.254, 20.033], [1.99, 1.4, 21.76], [0.2, 4.253, 18.407], [0.229, 5.517, 20.126], [3.795, 7.941, 19.797], [5.494, 4.121, 21.96], [5.262, 7.717, 17.47], [8.994, 4.124, 21.963], [5.52, 6.804, 19.596], [5.355, 9.464, 13.651], [3.743, 1.353, 23.714], [0.242, 6.605, 23.724], [3.745, 10.485, 22.243], [9.042, 3.031, 17.966], [7.244, 6.604, 23.719], [1.995, 4.124, 21.958], [0.329, 8.088, 19.876], [7.157, 0.33, 20.144], [3.825, 0.23, 20.102], [5.505, 1.48, 19.701], [0.246, 3.794, 23.773], [7.178, 8.006, 19.438], [5.493, 7.9, 23.35], [0.243, 10.487, 22.244], [7.443, 4.331, 18.285], [7.242, 3.794, 23.775], [0.241, 2.757, 19.826], [0.243, 9.048, 23.773], [8.991, 1.4, 21.763], [3.72, 2.766, 19.891], [3.644, 4.19, 18.471], [7.125, 2.786, 19.612], [1.95, 8.028, 17.773], [8.913, 1.602, 19.583], [9.049, 6.998, 19.622], [8.993, 7.9, 23.35], [8.995, 6.652, 21.766], [3.745, 6.604, 23.722], [5.493, 2.649, 23.349], [5.491, 1.399, 21.763], [0.243, 1.354, 23.716], [1.989, 1.606, 19.678], [7.242, 9.045, 23.774], [10.169, 7.254, 13.777], [5.491, 6.647, 21.766], [2.152, 0.229, 18.152], [8.994, 2.649, 23.349], [1.993, 7.901, 23.353], [9.048, 5.519, 18.288], [7.244, 5.524, 20.071], [0.244, 5.239, 22.25], [5.495, 9.371, 21.958], [3.744, 5.238, 22.248], [7.244, 1.353, 23.72], [1.886, 6.486, 16.396], [7.244, 5.236, 22.248], [1.992, 6.652, 21.769], [1.994, 2.649, 23.346], [7.245, 10.487, 22.246], [3.743, 3.795, 23.773], [9.725, 9.37, 14.736], [2.026, 7.492, 14.667], [1.95, 2.933, 17.923], [3.766, 5.451, 20.113], [3.776, 9.331, 18.278], [1.618, 2.655, 14.788], [5.142, 2.692, 17.78], [9.337, 8.105, 17.859], [5.631, 6.815, 14.292], [5.89, 4.84, 13.125], [1.692, 1.347, 16.302], [10.215, 4.231, 12.099], [3.543, 5.392, 16.486], [6.815, 0.026, 14.496], [0.376, 5.251, 16.371], [9.124, 5.588, 15.006], [3.547, 2.909, 14.349], [7.428, 9.216, 17.72], [8.337, 8.34, 10.0]]}, "structure_after_r2SCAN": {"cell_angstrom": [10.5, 10.5, 29.0], "elements": "Si O O O O Si Si O O O Si O Si O O Si Si O Si Si O O O O O O O Si O O Si O O O O O O O Si O Si Si O O Si O Si O O O O Si O O O O Si O O O Si O O Si O O Si O O Si Si Si O O O O Hf O O Hf Hf O O O O O Hf O O O O O Hf O O O Hf O O O O O O Hf O O Hf Hf Hf O O O O O Hf O O Hf Hf Hf O O Hf O O Hf O O O O Hf Hf O O Hf O Hf O Hf Hf O Hf Hf O Ca O O O In O O O O In In O O In O Ca In In O", "tags": "1111101001001000110101010100110100111100100110101001001000011110010110111121112112111211121211222122111121221212211111122222212121221122221222221111111111111111111", "positions_angstrom": [[5.272, 1.951, 16.56], [6.47, 7.632, 12.019], [1.806, 6.348, 12.398], [8.554, 0.919, 13.642], [0.533, 10.692, 16.144], [1.683, 9.349, 5.948], [9.121, 6.99, 9.556], [3.358, 4.165, 8.544], [4.925, 0.256, 5.706], [9.304, 6.274, 10.973], [9.61, 0.079, 6.133], [5.833, 0.377, 8.173], [3.212, 1.913, 11.466], [0.012, 7.313, 8.825], [5.95, 8.423, 5.376], [5.747, 9.278, 8.442], [8.676, 2.642, 9.93], [1.978, 2.983, 11.592], [7.364, 8.308, 6.22], [8.763, 0.571, 12.094], [2.105, 6.207, 7.792], [10.285, 2.815, 9.991], [8.967, 1.576, 5.954], [3.93, 1.726, 15.7], [4.511, 8.769, 7.497], [5.836, 9.08, 10.037], [7.072, 8.589, 7.804], [4.584, 9.181, 5.903], [10.346, 0.417, 11.873], [2.538, 0.476, 11.841], [1.116, 0.447, 8.253], [4.344, 2.329, 12.512], [8.209, 4.13, 6.645], [3.106, 8.949, 5.225], [5.283, 4.593, 14.826], [4.175, 5.203, 12.31], [8.16, 1.53, 10.961], [7.831, 9.75, 11.94], [8.014, 2.541, 6.877], [8.266, 6.064, 8.545], [5.266, 8.293, 13.026], [0.682, 6.831, 7.42], [0.907, 7.991, 6.342], [1.165, 8.769, 12.052], [7.128, 8.697, 10.959], [1.533, 2.036, 8.238], [1.21, 10.214, 11.349], [8.243, 2.182, 8.448], [1.358, 4.921, 9.95], [2.145, 10.183, 7.26], [6.48, 2.259, 6.469], [1.101, 7.608, 13.208], [10.131, 0.107, 7.69], [10.202, 5.732, 6.764], [5.514, 0.686, 17.698], [7.892, 6.78, 6.051], [8.597, 5.654, 6.995], [3.987, 2.076, 7.278], [8.492, 9.428, 5.813], [8.048, 4.027, 10.543], [0.771, 3.752, 10.905], [3.437, 6.461, 10.139], [7.998, 5.104, 13.006], [5.31, 1.259, 6.91], [0.48, 10.253, 5.254], [3.605, 1.925, 9.876], [3.064, 2.584, 8.476], [1.199, 10.273, 9.724], [3.911, 7.881, 12.263], [2.675, 5.5, 9.111], [3.305, 6.457, 11.779], [8.859, 4.901, 11.661], [2.082, 5.995, 18.277], [9.094, 0.802, 18.044], [2.094, 9.94, 21.825], [7.355, 5.673, 16.256], [5.52, 6.447, 16.135], [7.504, 9.561, 15.714], [9.092, 9.94, 21.823], [0.322, 10.104, 18.13], [2.07, 7.499, 19.62], [3.844, 9.614, 23.638], [5.585, 5.682, 18.144], [6.552, 2.007, 15.621], [0.392, 0.808, 19.894], [2.09, 1.967, 21.623], [0.321, 4.797, 18.323], [0.333, 6.088, 20.006], [3.865, 8.516, 19.73], [5.593, 4.688, 21.823], [5.172, 8.123, 17.407], [9.094, 4.692, 21.827], [5.57, 7.338, 19.462], [5.345, 9.836, 13.312], [3.843, 1.921, 23.578], [0.342, 7.173, 23.588], [3.845, 11.053, 22.107], [9.159, 3.606, 17.855], [7.343, 7.172, 23.583], [2.094, 4.692, 21.822], [0.415, 8.65, 19.73], [7.255, 0.856, 19.96], [3.91, 0.781, 19.957], [5.584, 2.024, 19.559], [0.346, 4.362, 23.637], [7.243, 8.536, 19.288], [5.593, 8.467, 23.213], [0.342, 11.055, 22.108], [7.572, 4.904, 18.196], [7.342, 4.362, 23.639], [0.344, 3.309, 19.733], [0.342, 9.615, 23.636], [9.091, 1.968, 21.627], [3.818, 3.311, 19.798], [3.73, 4.692, 18.36], [7.211, 3.325, 19.464], [2.025, 8.535, 17.628], [9.026, 2.186, 19.458], [9.132, 7.571, 19.481], [9.092, 8.468, 23.214], [9.094, 7.219, 21.629], [3.844, 7.172, 23.585], [5.592, 3.216, 23.213], [5.591, 1.967, 21.627], [0.343, 1.922, 23.58], [2.093, 2.133, 19.541], [7.341, 9.613, 23.638], [10.109, 7.45, 13.804], [5.591, 7.215, 21.63], [2.244, 0.754, 18.0], [9.093, 3.216, 23.213], [2.092, 8.469, 23.217], [9.179, 6.099, 18.158], [7.358, 6.094, 19.944], [0.344, 5.807, 22.114], [5.594, 9.938, 21.821], [3.844, 5.805, 22.112], [7.344, 1.921, 23.584], [1.995, 6.928, 16.308], [7.344, 5.804, 22.112], [2.092, 7.219, 21.632], [2.093, 3.217, 23.209], [7.344, 11.055, 22.11], [3.843, 4.363, 23.637], [9.599, 9.553, 14.915], [2.021, 7.864, 14.545], [2.046, 3.449, 17.82], [3.872, 6.008, 19.98], [3.843, 9.835, 18.136], [1.758, 3.251, 14.682], [5.165, 3.165, 17.64], [9.402, 8.719, 17.701], [5.531, 7.297, 14.286], [6.02, 5.404, 13.122], [1.802, 1.831, 16.099], [10.259, 4.221, 12.102], [3.621, 5.796, 16.356], [6.675, 0.403, 14.394], [0.516, 5.678, 16.306], [9.271, 5.629, 14.955], [3.668, 3.484, 14.115], [7.497, 9.918, 17.728], [8.324, 8.306, 9.977]]}, "run_times": ["melt and quench of 2 cells with the learned potential PET-MAD, 64 runs (163 atoms): 2,152 to 5,158 s each on 4 vCPUs (AMD EPYC, Intel Xeon).", "r²SCAN relaxation, 127 runs (163 atoms): 127 to 1,056 s each on 16 vCPUs (AMD EPYC, Intel Xeon).", "HSE06 single point, 4 runs (163 atoms): 449 to 488 s each on 16 vCPUs (AMD EPYC)."]}